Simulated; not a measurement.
{"formula": "PuVO3", "space_group": "P2_1/c", "property": "Bader charges", "method": {"name": "r²SCAN+U (U = 1 eV on Pu and 1 eV on V), with Bader's analysis of the density", "program": "our DFT code", "known_error": "In our tests on over 100 crystals, our DFT code's and VASP's mean charges of an element differed by 0.01 e in the median, and by about 0.3 e at most, in perchlorates, where our DFT code's match a calculation with all the electrons."}, "notes": ["A Bader charge is not an oxidation state: in a salt it's usually smaller, and in an alloy it also counts how the atoms share the space.", "Our own script averages the atoms' charges, and gives any maximum of the density on a bond between two like atoms of a non-metal or metalloid to those atoms.", "The values leave out spin–orbit coupling.", "The remaining notes are on the crystal's structure and ground state.", "In our tests on oxides, the gap in r²SCAN with a U missed measured ones by 0.5 eV on average, and was about as often too wide as too narrow.", "With spin–orbit coupling a gap in r²SCAN+U is usually too narrow, so it needn't be nearer the real one than the gap without.", "r²SCAN+U can choose the wrong magnetic order, or give one to a crystal that really has none.", "With a U, an order of the d orbitals can distort a crystal far more than it really does."], "caution": "The crystal's structure or ground state is in some doubt; see the notes after the results.", "values": {"mean_charges_e": {"Pu": 2.11, "V": 1.92, "O": -1.34}, "mean_basin_volumes_Å3": {"Pu": 17.1, "V": 7.6, "O": 11.5}}, "structure": {"cell": {"a": 7.651, "b": 5.515, "c": 5.605, "beta": 90.2}, "sites": [["Pu", "4e", 0.2502, 0.0053, 0.4567], ["V", "2a", 0, 0, 0], ["V", "2b", 0.5, 0, 0], ["O", "4e", 0.0394, 0.2005, 0.6919], ["O", "4e", 0.2503, 0.578, 0.5181], ["O", "4e", 0.4608, 0.1916, 0.7019]], "relaxed_in": "r²SCAN+U (U = 1 eV on Pu and 1 eV on V)", "starting_structure": "a calculated one from the Materials Project"}, "ground_state": {"method": "r²SCAN+U", "program": "our DFT code", "energy_above_hull_meV_per_atom": 0, "magnetic_order": "antiferromagnetic"}, "notes_on_the_results": {"notes": ["The remaining notes are on the crystal's structure and ground state.", "The crystal's structure is within 0.1 Å of space group Pnma.", "The crystal's relaxation began in space group Pnma with 20 atoms in the primitive cell, and didn't keep that symmetry.", "The ground state's moments on plutonium are the spins alone, without the orbital moments that spin–orbit coupling brings. The real moments on plutonium, and their order, may be quite different, or they may vanish.", "The ground state's band edges weren't searched for again with spin–orbit coupling, so its gap with that may be too wide."]}, "run_times": {"this_property": ["Our DFT code, r²SCAN+U single point with Bader charges (40 atoms, 100 k-points, spin-polarised): 3.6 min on 16 vCPUs (Intel Xeon)."]}}